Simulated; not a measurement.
{"property": "capture of carriers at a defect's level", "host": "4H-SiC", "formula": "SiC", "space_group": "P6_3mc", "defect": "Be on a site of Si next to Mg on a site of Si", "symbol": "Be_Si–Mg_Si", "level": "(-2/-3)", "lies_on": "the quasi-cubic site of Si and the quasi-cubic site of Si", "series": ["Capture at the levels of Be_Si–Mg_Si in 4H-SiC", "Capture at the (-2/-3) level of Be_Si in 4H-SiC, alone and with a neighbouring defect", "Capture at the (-2/-3) level of Mg_Si in 4H-SiC, alone and with a neighbouring defect"], "method": "Every value is calculated by DFT, and not measured, in our plane-wave PAW DFT code. Each is under its method's name: the screened hybrid HSE06; DD-r²SCAN, which is r²SCAN with a share of 1/ε∞ = 0.151 of unscreened exact exchange; the middle-range hybrid HISS; or plain r²SCAN, whose gap is too narrow. The cell has 160 sites, on r²SCAN's lattice, with a shifted 2×2×2 k-mesh and smooth cutoffs centred on 390 eV (HSE06, DD-r²SCAN, HISS and r²SCAN). Each charge's start came from a search of many sites, shapes and spins in r²SCAN and HSE06, on an earlier build. HSE06 relaxed those starts. To find two states that a downhill path joins, one charge's structure is then given the other charge and relaxed. Each method relaxed both states at those spins, and followed each along the line through the minima, with closed shells kept unpolarised. Lower electronic states were searched for at both minima's structures, and not at the other points. The points take a looser SCF tolerance than the default, which moved a test's energy by under 0.2 meV. Where the carrier leaves its orbital on the defect, the difference of the two curves is extended as a straight line. Levels have Kumagai and Oba's correction (Phys. Rev. B 89, 195205), and count from that method's own band edges. The ions beyond the cell are added, as a second vibration that a point charge displaces, to the relaxation energies, Huang–Rhys factors, light, barriers and cross-sections. Cross-sections follow Alkauskas, Yan and Van de Walle (Phys. Rev. B 90, 075202), on each method's anharmonic curves. All take HSE06's electron–phonon coupling with the bands within 26 meV of the edge, uncorrected for the cell's charge, and a point charge's Sommerfeld factor at HSE06's harmonic mean mass. That analysis is by our own code. There is no spin–orbit coupling, dispersion term, vibrational entropy or narrowing of the gap by vibrations.", "lab_check": {"result": "This kind missed most of the marks that were set before it was compared with measurements. Only its levels passed. The figures are HSE06's, mostly for Si, Ge and GaN, and no gate oxide or silicon nitride was checked.", "levels": "Passed in HSE06 and DD-r²SCAN, and missed in the other two. 55 of 57 were found, and missed by 0.13 eV on average (10% of the gap), and by up to 0.67. DD-r²SCAN's missed by 0.13, HISS's by 0.18 and r²SCAN's by 0.28. Differences within a host missed by 0.14 eV, which is 90% of their mean size, though those over 0.2 eV had the right sign in 93% of pairs. The only three in oxides (Ga₂O₃ and ZnO) were all about 0.4 eV too shallow (34 to 71% of their depth). HSE06's gaps of GaN and AlN are 8% too narrow, and the other hybrids' 5 to 16% too wide. Oxides' gaps may be further off.", "relaxation_energies": "Missed. 20 were too large by 0.17 eV on average (53% of the measured mean), as an offset and not a factor, and the other hybrids' were larger still. In GaN about 0.07 eV of that comes from how the measured ones are defined. Changes within a host were good to 28%, and those over 0.1 eV had the right sign in 96% of pairs. Ten phonon energies were 37% too low, largely as they leave out the ions beyond the cell.", "light": "Missed. All 16 energies were too low, by 0.45 eV on average (17%; DD-r²SCAN's missed by 12% and HISS's by 11%) and by up to 1.3 in ZnO, though changes over 0.2 eV within a host all had the right sign. Ten widths in GaN were within 11% on average, but their order was unreliable.", "cross_sections": "Missed badly. 30 of 44 got a value. The 16 that release under three times their relaxation energy were off by a median factor of 10, and by up to 10⁵. The other 14 were off by a median factor of about 6,000, and by up to 10¹⁰ or more, nearly all too low, as were all 7 at attractive centres.", "barriers": "Missed. The cross-sections' own had a value for only 11, which missed by 0.02 eV on average, or as much as their size. Of the 16 classical barriers on the curves, 8 were under 0.1 eV, and the rest were 0.12 to 2.3 eV. So a high barrier or a small cross-section here doesn't show that the real capture is slow."}, "known_error": "A random sample, of 69 levels of 25 defects, was repeated in HSE06 in a cell about twice as large, at one k-point. In gaps over 2 eV the levels moved by 0.3% of the gap on average, the relaxation energies by 1.5% of their mean and the barriers by 5% of theirs. In narrower gaps those were 1.3%, 7% and 27%, the last mostly in a few cases. Cross-sections typically moved under twofold, but at worst by over 10⁵ (in Ge). By the later, fuller set of those repeats, about one in nine distances between the minima, and one in seven Huang–Rhys factors, moved by 10% or more. Searching 26 crossings in all coordinates changed their barriers by about 20% of their mean, and lowered 5 by over 0.1 eV. In a small cell, VASP's HSE06 repeated 172 sums of the two relaxation energies to 0.3% of their mean in the wider gaps, and to 0.5% in the narrower. In one more it ended in another electronic state, and was 55% higher. A barrier that rests on an extended curve is rough. Searching 61 defects again, with three times the random moves, found a lower state at 7 of their 183 stable charges (4%).", "definitions": "Q is the mass-weighted distance along the straight line from the higher charge's minimum (x = 0) to the lower's (x = 1). A charge's relaxation energy is its energy at the other's structure above its own minimum. Its phonon energy is from the cell's curvature along Q about that minimum, and its Huang–Rhys factor counts the phonons in its relaxation. A barrier on the curves is the least classical energy at which the two states meet, with the carrier at its band's edge. Tunnelling or a crossing off the line can make a real activation energy far lower, and a repulsive centre's field adds to it. Marcus's is (released − λ)²/4λ, for the mean relaxation energy λ, where the two are within twofold. A capture is inverted if it releases more than the final charge's relaxation energy. Light's energies are vertical ones, between the level and that band's edge. They're given where they lie in the gap and both charges keep the carrier on the defect, and don't show that it glows. A width is at half height, for a Gaussian. It takes one vibration along the line for all those in the cell, and so is narrower than they would give wherever soft and stiff ones both take part. A cross-section is for direct capture by many phonons alone, into one final structure, and is the coefficient over √(3kT/m), with the density-of-states mass. It leaves out capture through excited or hydrogen-like states, other vibrations, Auger capture and light, so a real one can be far larger. The carrier is taken to be in its band, though many oxides trap holes by themselves. A host's atom between the sites, with an empty site beside it, has sometimes just swung aside by about 1 Å, with its bonds whole. A small v is a vacancy.", "notes_with_values_in_HSE06_unless_they_name_another_method": ["Some of these results are doubtful; see the notes after them."], "band_gap_eV": {"HSE06": 3.14, "DD-r²SCAN": 3.5, "HISS": 3.68, "r²SCAN": 2.61}, "level_above_valence_band_eV": {"HSE06": 1.55, "DD-r²SCAN": 1.65, "HISS": 1.63, "r²SCAN": 1.24}, "distance_between_the_minima_u½Å": {"HSE06": 1.33, "DD-r²SCAN": 0.98, "HISS": 1.73, "r²SCAN": 0.75}, "longest_move_of_an_atom_Å": {"HSE06": 0.19, "DD-r²SCAN": 0.21, "HISS": 0.27, "r²SCAN": 0.13}, "part_of_each_relaxation_energy_from_ions_beyond_the_cell_eV": 0.09, "states": [{"charge": -2, "net_spin_μB": 0, "structure_in_HSE06": "One Mg lies on a 4-fold site of Si, with 4 C at 2.07 to 2.26 Å. Those two atoms are 2.87 Å apart.", "relaxation_energy_eV": {"HSE06": 0.39, "DD-r²SCAN": 0.41, "HISS": 0.53, "r²SCAN": 0.24}, "phonon_energy_meV": {"HSE06": 37, "DD-r²SCAN": 55, "HISS": 34, "r²SCAN": 47}, "Huang_Rhys_factor": {"HSE06": 8.9, "DD-r²SCAN": 6.5, "HISS": 14.0, "r²SCAN": 3.9}}, {"charge": -3, "net_spin_μB": 1, "structure_in_HSE06": "One Mg lies on a 4-fold site of Si, with 4 C at 2.07 to 2.13 Å. Those two atoms are 2.99 Å apart.", "relaxation_energy_eV": {"HSE06": 0.63, "DD-r²SCAN": 0.46, "HISS": 1.0, "r²SCAN": 0.3}, "phonon_energy_meV": {"HSE06": 53, "DD-r²SCAN": 64, "HISS": 53, "r²SCAN": 58}, "Huang_Rhys_factor": {"HSE06": 11.0, "DD-r²SCAN": 6.6, "HISS": 18.0, "r²SCAN": 4.4}}], "electron_capture": {"reaction": "Be_Si–Mg_Si(-2) + e⁻ → Be_Si–Mg_Si(-3)", "centre": "repulsive", "energy_released_eV": {"HSE06": 1.59, "DD-r²SCAN": 1.85, "HISS": 2.05, "r²SCAN": 1.36}, "Marcus's_barrier_eV": {"HSE06": 0.57, "DD-r²SCAN": 1.15, "HISS": 0.53, "r²SCAN": 1.1}, "emitted_light_eV": {"HSE06": 0.96, "DD-r²SCAN": 1.38, "HISS": 1.05, "r²SCAN": 1.06}, "its_width_at_0_K_eV": {"HSE06": 0.5, "DD-r²SCAN": 0.4, "HISS": 0.63, "r²SCAN": 0.37}, "absorbed_light_that_frees_the_carrier_eV": {"HSE06": 1.98, "DD-r²SCAN": 2.25, "HISS": 2.58, "r²SCAN": 1.6}, "direct_multiphonon_cross_section_at_300_K_cm²": {"HSE06": 1.1e-21, "DD-r²SCAN": "under 1e-24", "HISS": 4.2e-21, "r²SCAN": 2.6e-24}, "in_HSE06": {"coupling_eV_per_u½Å": 0.01, "coupling_taken_at": "Be_Si–Mg_Si(-3)", "Sommerfeld_factor_at_300_K": 0.00034, "coefficient_at_300_K_cm³_per_s": 2.1e-14, "cross_section_cm²": {"150 K": 2.5e-23, "450 K": 9.3e-21}, "its_activation_energy_near_300_K_eV": 0.14}}, "hole_capture": {"reaction": "Be_Si–Mg_Si(-3) + h⁺ → Be_Si–Mg_Si(-2)", "centre": "attractive", "energy_released_eV": {"HSE06": 1.55, "DD-r²SCAN": 1.65, "HISS": 1.63, "r²SCAN": 1.24}, "barrier_rests_on_an_extended_curve_in": "DD-r²SCAN", "barrier_on_the_curves_eV": {"HSE06": "not found, as the level stops moving", "HISS": "not found, as the level stops moving", "r²SCAN": "not found, as the level stops moving"}, "Marcus's_barrier_eV": {"HSE06": 0.53, "DD-r²SCAN": 0.85, "HISS": 0.24, "r²SCAN": 0.87}, "emitted_light_eV": {"HSE06": 1.16, "DD-r²SCAN": 1.25, "HISS": 1.1, "r²SCAN": 1.0}, "its_width_at_0_K_eV": {"HSE06": 0.33, "DD-r²SCAN": 0.35, "HISS": 0.35, "r²SCAN": 0.3}, "absorbed_light_that_frees_the_carrier_eV": {"HSE06": 2.18, "DD-r²SCAN": 2.12, "HISS": 2.64, "r²SCAN": 1.55}, "doubts_on_the_cross_section": "An attractive centre often captures much faster through its hydrogen-like states.", "direct_multiphonon_cross_section_at_300_K_cm²": {"DD-r²SCAN": 3.6e-19}, "in_HSE06": {"coupling_eV_per_u½Å": 0.083, "coupling_taken_at": "Be_Si–Mg_Si(-2)", "Sommerfeld_factor_at_300_K": 40.0}}, "agreement_between_methods": {"the_level_lies": {"in the gap's lower half": "HSE06, DD-r²SCAN, HISS and r²SCAN"}, "the_electron's_capture_is": {"inverted": "HSE06, DD-r²SCAN, HISS and r²SCAN"}, "the_hole's_capture_is": {"inverted": "HSE06, DD-r²SCAN, HISS and r²SCAN"}, "range_of_λ_among_the_hybrids_as_percent_of_its_mean": 58}, "atoms_in_HSE06": {"orbital_that_takes_the_carrier": "By Löwdin's projections at x = 0.5 and one k-point, which can make like atoms differ, it has 40% on C1 (mostly p) and 22% on C6 (mostly p), and 4% on the half of the atoms that is furthest from the defect.", "columns": "atom | place at x = 0, in Å from the defect's middle | move to x = 1, in Å | moments at x = 0 and 1, in μB | Bader charges likewise", "nearest_atoms": ["Mg1 | 0.79 1.20 -0.07 | 0.01 0.03 0.00 | 0.00 0.06 | 1.63 1.63", "Be1 | -0.79 -1.20 0.07 | 0.07 -0.15 -0.09 | 0.00 0.03 | 1.65 1.65", "C1 | 0.74 -0.95 -0.77 | 0.10 0.17 -0.01 | 0.00 0.46 | -2.24 -2.42", "C3 | -2.26 -0.47 -0.69 | 0.02 -0.01 0.00 | 0.00 0.01 | -2.88 -2.88", "C4 | -0.86 2.25 -0.75 | 0.00 0.01 -0.01 | 0.00 0.01 | -2.89 -2.90", "C5 | 0.85 1.26 2.01 | 0.00 0.01 0.00 | 0.00 0.01 | -2.89 -2.89", "C6 | -0.58 -3.12 -0.74 | -0.09 -0.05 0.04 | 0.00 0.10 | -2.37 -2.77", "C7 | 2.52 2.21 -0.74 | 0.01 0.02 0.00 | 0.00 0.03 | -2.86 -2.88", "Si1 | -2.19 -3.96 -0.05 | 0.00 -0.05 -0.02 | 0.00 0.02 | 2.82 2.86"]}, "curves_in_HSE06": {"columns": "x | Q in u½Å | the cell's energy in eV above its own minimum, of Be_Si–Mg_Si(-2) | of Be_Si–Mg_Si(-3). Brackets mark a point that the curve leaves out, as one charge's electrons are changing their state there or before it, and a dash one that wasn't obtained.", "points": ["-2.96 | -3.93 | 2.638 | –", "-2.20 | -2.92 | 1.410 | (4.018)", "-1.44 | -1.92 | 0.602 | 2.917", "-0.69 | -0.92 | 0.138 | 1.484", "0.00 | 0.00 | 0.000 | 0.542", "0.25 | 0.33 | 0.018 | 0.310", "0.50 | 0.66 | 0.073 | 0.140", "0.75 | 1.00 | 0.167 | 0.036", "1.00 | 1.33 | 0.302 | 0.000", "1.50 | 1.99 | 0.708 | 0.150", "1.99 | 2.64 | 1.318 | 0.612", "2.48 | 3.29 | 2.154 | 1.406", "2.99 | 3.97 | (3.139) | 2.581"]}, "host_crystal": {"primitive_cell_Å": ["3.0779 0.0000 0.0000", "-1.5390 2.6655 0.0000", "0.0000 0.0000 10.0772"], "supercell_matrix": [[0, 4, 0], [2, -1, -1], [-5, -2, 0]], "nearest_image_Å": 12.3, "means_over_directions_in_r²SCAN": {"optical_permittivity": 6.64, "static_permittivity": 10.0, "mean_longitudinal_optical_phonon_meV": 121}, "masses_of_one_band_and_valley_in_HSE06": {"electron": {"density_of_states": 0.35, "harmonic_mean": 0.34}, "hole": {"density_of_states": 1.6, "harmonic_mean": 0.68}}}, "notes_on_the_results": {"notes_with_values_in_HSE06_unless_they_name_another_method": ["In the search for starts Be_Si–Mg_Si(-2) had another spin within 0.1 eV, so its spin is undecided.", "At the other charge's structure Be_Si–Mg_Si(-2) has a lower electronic state than the one whose values are given: by 0.15 eV in HISS (net spin 2 μB).", "This Be_Si–Mg_Si(-3) lies 0.04 eV above the lowest that was found at that charge, which lies on the hexagonal site of Si and the quasi-cubic site of Si. The level between the two charges' lowest states, which needs a change of site, is at 1.51 eV from the valence band's edge.", "In the search for starts this pair at -3 lay above its separated parts at every Fermi level, so there it isn't bound, and would last only while they can't move.", "In HSE06, HISS and r²SCAN the level stops moving along the line before it reaches the valence band. An excited state, which an extended curve may follow, or other motions could still take it there, so this doesn't show that holes are captured slowly."]}, "run_times": ["HSE06 relaxation and search for lower electronic states in our DFT code, 3 runs (160 atoms): 25 to 33 s each on one H100.", "HSE06 in our DFT code: both charges' relaxations, the points of both curves, and the searches for lower electronic states (160 atoms): 235 s on one H100.", "HSE06 relaxation of the perfect supercell, and band edges in the primitive cell, in our DFT code (160 atoms): 12 s on one H200.", "HSE06 electron–phonon couplings with the band edges in our DFT code (160 atoms): 122 s on one H100.", "DD-r²SCAN in our DFT code: both charges' relaxations, the points of both curves, and the searches for lower electronic states (160 atoms): 317 s on one H100.", "DD-r²SCAN relaxation of the perfect supercell, and band edges in the primitive cell, in our DFT code (160 atoms): 15 s on one H100.", "HISS in our DFT code: both charges' relaxations, the points of both curves, and the searches for lower electronic states (160 atoms): 480 s on one H100.", "HISS relaxation of the perfect supercell, and band edges in the primitive cell, in our DFT code (160 atoms): 33 s on one H200.", "r²SCAN in our DFT code: both charges' relaxations, the points of both curves, and the searches for lower electronic states (160 atoms): 1,098 s on 32 vCPUs (AMD EPYC 9755).", "r²SCAN relaxation of the perfect supercell, and band edges in the primitive cell, in our DFT code (160 atoms): 17 s on 32 vCPUs (AMD EPYC)."]}